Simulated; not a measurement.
{"formula": "LaZnAs2", "space_group": "P4/nmm", "property": "plasma frequency and Fermi velocity", "method": {"name": "r²SCAN", "program": "The DFT code and BoltzTraP2 26.3.1", "known_error": "In our tests on 28 metals, its plasma frequencies missed the measured ones by 13% in the median and were mostly too high, most of all in the magnets Fe and FeSn, at 1.7 and 2.6 times the measured."}, "notes": ["BoltzTraP2 interpolated the bands from 1887 irreducible k-points. The sums over the Fermi surface are at 300 K, without spin–orbit coupling. The plasma frequency is Drude's, unscreened. All electrons are taken to have one mean free path λ, which isn't calculated. Correlations that make electrons heavier are left out."], "values": {"plasma_frequency_eV": 3.77, "rms_fermi_velocity_1e5_m_per_s": 6.44, "resistivity_times_mean_free_path_1e-16_ohm_m2": 24.4, "lowest_plasma_frequency_eV": 1.99, "highest_plasma_frequency_eV": 4.4, "resistivity_times_mean_free_path_along_best_axis_1e-16_ohm_m2": 18.5, "resistivity_times_mean_free_path_along_worst_axis_1e-16_ohm_m2": 69.1}, "structure": {"origin_choice": 2, "cell": {"a": 4.156, "c": 10.322}, "sites": [["La", "2c", 0.25, 0.25, 0.284], ["Zn", "2a", 0.75, 0.25, 0], ["As", "2b", 0.75, 0.25, 0.5], ["As", "2c", 0.25, 0.25, 0.8522]], "relaxed_in": "r²SCAN", "starting_structure": "a calculated one from the Alexandria database"}, "ground_state": {"method": "r²SCAN", "program": "dft", "energy_above_hull_meV_per_atom": 134, "magnetic_order": "none"}, "notes_on_the_results": {"notes": ["The plasma frequency is 4.40 eV in the ab plane and 1.99 along c, with a root mean square of 3.77. On their own k-mesh, these sums have 0.29 states per eV and atom at the Fermi level.", "The resistivity times λ is 18.5 × 10⁻¹⁶ Ω m² in the ab plane and 69.1 along c, with a harmonic mean of 24.4."]}, "run_times": {"this_property": ["r²SCAN single point with band energies, 2 runs (8 atoms, 256 k-points): 21 s (bands at 50 k-points) and 26 s (bands at 126 k-points) on 4 vCPUs (Intel Xeon).", "r²SCAN single point with band energies, 7 runs (8 atoms, 256 k-points): from 6 s (bands at 288 k-points) to 41 s (bands at 1,887 k-points) on 16 vCPUs, summing to 2.4 min.", "BoltzTraP2, band interpolation and Boltzmann transport, 5 runs (8 atoms, 4 bands): from 6 s (50 irreducible k-points) to 44 s (1,887 irreducible k-points) on 4 vCPUs (AMD EPYC), summing to 73 s.", "Together these used 46 vCPU-minutes."]}}